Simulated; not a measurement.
{"material": "amorphous SiO₂/largely crystalline HfO₂ with an oxide layer of 75% La and 25% Mg", "family": "dipole layers between amorphous silica and largely crystalline hafnia", "design": {"dopant": "La", "codopant": "Mg", "share": 25}, "added_cations_1e14_per_cm2": {"La": 5.44, "Mg": 1.81}, "method": "Learned potentials made this structure. NEP89 quenched the two films, and PET-MAD relaxed them, and then, with every mass set to 25 u, melted the middle of the stack at 5000 K, held it at 3200 K for 4.5 ps, cooled it to 1400 K in 9 ps and then to 100 K, and relaxed it. r²SCAN at 500 eV (PAW, Γ point, dipole correction) then relaxed it for up to 12 steps, towards 0.12 eV/Å. Atoms tagged 0 stayed where the potentials put them, and those tagged 2 moved as one body. The undoped stacks' and crystalline oxides' values were calculated beforehand in the DFT code, with the same PAW files. A threshold shift is the vacuum step of a blank, which is the same stack with a layer of HfO₂, less this stack's.", "check_against_measurements": "This method missed its check: for six elements, differences between mean shifts were 0.32 V off, where 0.25 was allowed and predicting no change gives 0.44. That supports a large change's direction, and not its size. The other quantities are unchecked.", "limits": "There is no silicon channel, gate metal or fixed charge, and the layer was put at the interface by hand. The potentials have no explicit long-range electrostatics. PET-MAD's energies favour large dipoles more than r²SCAN's do, so it probably exaggerates differences between layers. The slab's free faces can set its gap. The melt's height is fixed by an assumed volume for each oxide, which the added thickness mostly repeats.", "note": "This is one small glass. Its step scatters from glass to glass by 0.6 to 1.2 V, depending on the layer, so only the mean of many is a prediction. A state's shares are as the DFT code divides it among the atoms, and another division would give other shares.", "zero_of_the_shifts": "The blank only adds HfO₂ to HfO₂, which should shift nothing, yet its vacuum step lies 0.26 ± 0.05 V from that of the stack with no layer, for an unknown cause. So the zero of these shifts is unsure by about that much, and those from the blank were mostly more negative than the measured ones.", "threshold_shift_of_all_cells_V": {"mean": -0.544, "standard_error": 0.069, "cells": 126, "mean_from_the_stack_with_no_layer": -0.279}, "r2SCAN": {"vacuum_step_hafnia_less_silica_eV": -1.91, "slab_gap_eV": 4.05, "highest_filled_state_shares": {"O": 0.94, "Si": 0.04, "Hf": 0.0, "La": 0.01, "Mg": 0.0}, "lowest_empty_state_shares": {"O": 0.39, "Si": 0.0, "Hf": 0.6, "La": 0.0, "Mg": 0.0}, "threshold_shift_V": 0.493, "largest_force_left_eV_per_angstrom": 0.109, "dopants": {"La": {"effective_coordination_number": 5.24, "oxygen_bond_angstrom": 2.394, "share_of_its_oxygens_on_Si": 0.65, "share_of_its_oxygens_on_Hf": 0.42}, "Mg": {"effective_coordination_number": 3.62, "oxygen_bond_angstrom": 1.959, "share_of_its_oxygens_on_Si": 0.88, "share_of_its_oxygens_on_Hf": 0.0}}, "Si_O_Si_bridges": 40, "oxygens_on_one_Si": 17, "O_O_bonds": 0}, "structure_from_the_learned_potentials": {"cell_angstrom": [10.5, 10.5, 29.0], "elements": "O O O O O O Si O O O O O Si Si O O Si O O Si O O Si Si O O O Si O Si Si O O O O O Si O O O Si O O Si Si Si O Si Si Si Si Si O O Si Si O O O O O Si O O Si O O O O O O O Hf O Hf Hf O Hf Hf Hf O Hf O O O O O O O Hf Hf O Hf Hf O O O O Hf O O O Hf O O O O Hf O O O O O Hf O O O Hf Hf Hf O Hf O O O Hf Hf O O O O O O O O O O Hf Hf O O O Hf O O O O O La La La Mg Mg O O La O O O La O O La", "tags": "1101110100001111010000111111010101100110101000101111100111111001100000012111212122221221212121112122112121121112211121111222212211221222212111221111111111111111111", "positions_angstrom": [[6.544, 2.844, 11.422], [3.034, 10.205, 10.553], [5.738, 10.232, 6.242], [4.914, 1.631, 16.418], [0.704, 6.3, 11.961], [4.576, 1.789, 10.301], [6.43, 6.566, 7.471], [9.591, 5.808, 13.779], [1.25, 0.537, 7.355], [0.655, 1.933, 5.235], [3.642, 8.702, 6.681], [6.142, 5.999, 8.992], [3.822, 2.731, 16.841], [5.114, 6.79, 9.999], [10.064, 1.295, 9.013], [9.067, 2.199, 11.582], [0.728, 7.141, 7.872], [2.22, 1.901, 9.391], [9.621, 7.134, 5.325], [8.644, 1.46, 8.21], [10.139, 5.967, 7.629], [3.02, 0.403, 5.562], [2.632, 4.775, 15.155], [8.439, 8.779, 12.901], [4.432, 9.325, 12.509], [7.642, 1.763, 13.801], [8.855, 7.82, 11.733], [0.702, 6.137, 13.631], [0.461, 9.756, 5.13], [5.856, 9.158, 11.799], [0.999, 1.764, 8.392], [4.78, 5.743, 11.16], [2.16, 6.698, 7.219], [0.908, 7.309, 9.512], [6.804, 8.751, 13.06], [4.944, 6.432, 6.756], [1.363, 0.512, 5.739], [7.848, 2.492, 9.188], [1.34, 7.382, 14.391], [7.773, 0.113, 7.984], [3.481, 0.882, 9.562], [8.379, 9.39, 5.813], [8.276, 4.624, 10.874], [7.14, 9.61, 6.87], [4.124, 10.233, 6.62], [3.674, 7.267, 7.391], [4.828, 1.789, 13.01], [10.28, 2.947, 6.22], [1.307, 7.588, 11.06], [8.563, 5.325, 15.002], [2.776, 9.355, 11.95], [8.018, 3.082, 10.7], [9.022, 10.286, 12.647], [0.056, 8.493, 7.276], [9.87, 8.713, 5.823], [5.542, 1.565, 11.579], [2.488, 10.152, 13.406], [2.884, 7.721, 11.462], [2.845, 3.171, 15.599], [7.109, 5.171, 14.317], [8.902, 8.494, 14.442], [9.252, 5.818, 6.273], [8.962, 2.128, 6.758], [5.877, 8.103, 10.608], [8.97, 1.392, 12.982], [9.746, 4.379, 5.629], [3.961, 7.389, 8.986], [6.796, 8.162, 7.534], [7.65, 5.815, 6.678], [4.055, 0.388, 8.113], [0.745, 3.134, 7.535], [1.001, 9.043, 11.749], [5.227, 6.696, 22.34], [10.452, 4.494, 18.101], [5.262, 0.399, 18.429], [8.762, 5.762, 18.408], [5.227, 2.812, 23.813], [6.992, 8.414, 19.792], [3.477, 4.108, 23.443], [1.634, 0.352, 18.352], [1.727, 2.813, 23.816], [6.978, 9.359, 23.441], [10.477, 0.329, 22.055], [6.977, 2.858, 21.859], [8.766, 1.775, 20.151], [5.23, 8.064, 23.811], [5.227, 0.005, 23.865], [1.755, 1.731, 20.212], [3.475, 2.858, 21.858], [1.556, 5.833, 18.428], [3.477, 9.359, 23.441], [8.758, 6.972, 20.179], [6.975, 4.108, 23.443], [0.018, 3.148, 19.758], [3.52, 9.775, 18.097], [5.223, 4.28, 19.965], [3.477, 0.33, 22.052], [5.079, 1.657, 20.071], [8.725, 6.695, 22.341], [10.481, 8.109, 21.855], [3.074, 1.967, 18.086], [9.028, 3.871, 15.532], [10.478, 9.356, 23.442], [1.73, 9.455, 19.886], [3.478, 5.581, 22.054], [10.475, 7.062, 18.236], [6.933, 1.81, 18.292], [1.727, 6.694, 22.339], [8.654, 9.544, 19.971], [1.891, 4.286, 19.71], [8.796, 1.063, 16.463], [8.728, 8.063, 23.812], [8.727, 0.005, 23.87], [7.008, 3.226, 19.741], [4.258, 4.069, 17.64], [3.392, 6.915, 18.282], [10.478, 2.856, 21.861], [8.748, 0.547, 18.434], [10.42, 8.41, 19.765], [3.539, 3.117, 19.816], [10.368, 9.767, 18.193], [5.228, 1.445, 22.341], [3.478, 8.108, 21.856], [1.727, 5.254, 23.866], [5.227, 5.254, 23.868], [5.382, 5.821, 18.322], [1.727, 1.445, 22.343], [8.728, 2.814, 23.816], [5.248, 6.979, 20.119], [8.746, 4.293, 19.932], [8.724, 5.254, 23.869], [6.976, 5.581, 22.053], [1.692, 6.968, 20.206], [6.981, 8.109, 21.856], [1.727, 8.063, 23.81], [6.98, 0.333, 22.053], [1.728, 0.004, 23.869], [3.47, 8.35, 19.748], [10.476, 4.108, 23.445], [5.322, 6.723, 16.508], [5.243, 9.51, 19.932], [7.037, 4.549, 18.073], [8.729, 1.446, 22.344], [10.475, 5.581, 22.055], [0.052, 1.811, 18.273], [2.097, 5.543, 16.471], [5.003, 9.345, 15.402], [6.318, 0.151, 11.337], [3.473, 7.799, 15.868], [0.299, 2.498, 15.945], [7.144, 2.501, 15.835], [4.315, 0.162, 14.069], [9.174, 6.002, 11.677], [6.937, 9.784, 18.003], [10.322, 1.564, 13.887], [0.465, 9.77, 14.389], [3.896, 5.43, 14.469], [1.474, 0.401, 16.305], [7.098, 7.115, 18.278], [5.426, 4.57, 12.847], [1.375, 4.708, 14.105], [8.594, 6.28, 16.305], [7.025, 8.258, 15.946]]}, "structure_after_r2SCAN": {"cell_angstrom": [10.5, 10.5, 29.0], "elements": "O O O O O O Si O O O O O Si Si O O Si O O Si O O Si Si O O O Si O Si Si O O O O O Si O O O Si O O Si Si Si O Si Si Si Si Si O O Si Si O O O O O Si O O Si O O O O O O O Hf O Hf Hf O Hf Hf Hf O Hf O O O O O O O Hf Hf O Hf Hf O O O O Hf O O O Hf O O O O Hf O O O O O Hf O O O Hf Hf Hf O Hf O O O Hf Hf O O O O O O O O O O Hf Hf O O O Hf O O O O O La La La Mg Mg O O La O O O La O O La", "tags": "1101110100001111010000111111010101100110101000101111100111111001100000012111212122221221212121112122112121121112211121111222212211221222212111221111111111111111111", "positions_angstrom": [[6.575, 2.858, 11.366], [3.013, 10.235, 10.552], [5.738, 10.232, 6.242], [4.925, 1.53, 16.215], [0.766, 6.269, 11.848], [4.583, 1.798, 10.292], [6.43, 6.566, 7.471], [9.586, 5.719, 13.574], [1.25, 0.537, 7.355], [0.655, 1.933, 5.235], [3.642, 8.702, 6.681], [6.142, 5.999, 8.992], [3.875, 2.694, 16.583], [5.145, 6.842, 9.966], [10.062, 1.305, 9.014], [9.112, 2.231, 11.46], [0.728, 7.141, 7.872], [2.228, 1.92, 9.378], [9.621, 7.134, 5.325], [8.644, 1.46, 8.21], [10.139, 5.967, 7.629], [3.02, 0.403, 5.562], [2.673, 4.741, 14.921], [8.526, 8.733, 12.677], [4.523, 9.378, 12.403], [7.703, 1.617, 13.615], [8.921, 7.787, 11.498], [0.693, 6.074, 13.496], [0.461, 9.756, 5.13], [5.931, 9.205, 11.674], [0.999, 1.764, 8.392], [4.813, 5.856, 11.167], [2.16, 6.698, 7.219], [0.931, 7.337, 9.491], [6.894, 8.724, 12.894], [4.944, 6.432, 6.756], [1.363, 0.512, 5.739], [7.804, 2.494, 9.126], [1.314, 7.294, 14.304], [7.773, 0.113, 7.984], [3.482, 0.895, 9.552], [8.379, 9.39, 5.813], [8.278, 4.638, 10.724], [7.14, 9.61, 6.87], [4.124, 10.233, 6.62], [3.674, 7.267, 7.391], [4.902, 1.786, 12.973], [10.28, 2.947, 6.22], [1.361, 7.602, 11.024], [8.606, 5.217, 14.815], [2.845, 9.34, 11.928], [8.025, 3.097, 10.613], [9.109, 10.235, 12.432], [0.056, 8.493, 7.276], [9.87, 8.713, 5.823], [5.594, 1.566, 11.529], [2.599, 9.977, 13.464], [2.939, 7.724, 11.43], [2.99, 3.143, 15.276], [7.125, 5.013, 14.22], [8.99, 8.394, 14.205], [9.252, 5.818, 6.273], [8.962, 2.128, 6.758], [5.926, 8.182, 10.462], [9.05, 1.329, 12.797], [9.746, 4.379, 5.629], [3.961, 7.389, 8.986], [6.796, 8.162, 7.534], [7.65, 5.815, 6.678], [4.055, 0.388, 8.113], [0.745, 3.134, 7.535], [1.053, 9.036, 11.746], [5.296, 6.654, 22.076], [10.531, 4.448, 17.873], [5.38, 0.312, 18.149], [8.836, 5.702, 18.161], [5.295, 2.77, 23.549], [7.08, 8.354, 19.53], [3.545, 4.066, 23.179], [1.705, 0.326, 18.132], [1.796, 2.77, 23.552], [7.047, 9.317, 23.177], [10.546, 0.287, 21.791], [7.045, 2.816, 21.595], [8.829, 1.73, 19.907], [5.298, 8.022, 23.547], [5.295, -0.038, 23.601], [1.823, 1.684, 19.963], [3.544, 2.815, 21.594], [1.626, 5.79, 18.207], [3.546, 9.316, 23.177], [8.828, 6.921, 19.928], [7.043, 4.066, 23.179], [0.087, 3.109, 19.506], [3.583, 9.795, 17.893], [5.285, 4.237, 19.714], [3.546, 0.288, 21.788], [5.122, 1.606, 19.768], [8.794, 6.652, 22.077], [10.549, 8.066, 21.591], [2.971, 2.064, 17.782], [9.1, 3.78, 15.349], [10.546, 9.314, 23.178], [1.799, 9.41, 19.659], [3.547, 5.539, 21.79], [10.552, 7.017, 17.984], [7.017, 1.742, 18.036], [1.795, 6.652, 22.075], [8.736, 9.493, 19.726], [1.966, 4.255, 19.489], [8.886, 0.954, 16.218], [8.796, 8.021, 23.548], [8.795, -0.037, 23.606], [7.068, 3.177, 19.472], [4.41, 4.006, 17.35], [3.446, 6.908, 18.01], [10.546, 2.814, 21.597], [8.836, 0.491, 18.184], [10.5, 8.364, 19.507], [3.611, 3.082, 19.552], [10.46, 9.716, 17.949], [5.297, 1.403, 22.077], [3.547, 8.065, 21.592], [1.795, 5.212, 23.602], [5.295, 5.212, 23.604], [5.46, 5.781, 18.044], [1.795, 1.402, 22.079], [8.797, 2.771, 23.552], [5.312, 6.934, 19.858], [8.809, 4.24, 19.688], [8.792, 5.212, 23.605], [7.044, 5.538, 21.79], [1.767, 6.929, 19.96], [7.049, 8.067, 21.592], [1.795, 8.02, 23.546], [7.048, 0.29, 21.789], [1.796, -0.039, 23.605], [3.547, 8.33, 19.49], [10.544, 4.066, 23.181], [5.392, 6.655, 16.244], [5.34, 9.457, 19.672], [7.112, 4.493, 17.828], [8.798, 1.403, 22.08], [10.543, 5.538, 21.791], [0.098, 1.766, 18.037], [2.171, 5.419, 16.284], [5.117, 9.319, 15.296], [6.41, 0.193, 11.235], [3.532, 7.758, 15.583], [0.418, 2.469, 15.728], [7.206, 2.406, 15.598], [4.384, 0.186, 14.045], [9.27, 5.98, 11.44], [7.048, 9.705, 17.751], [10.399, 1.509, 13.697], [0.478, 9.714, 14.286], [3.865, 5.515, 14.235], [1.564, 0.372, 16.103], [7.173, 7.052, 18.021], [5.437, 4.543, 12.724], [1.376, 4.634, 13.93], [8.679, 6.209, 16.081], [7.112, 8.195, 15.707]]}, "run_times": ["melt and quench of 2 cells with the learned potential PET-MAD, 64 runs (163 atoms): 2,056 to 5,463 s each on 4 vCPUs (AMD EPYC, Intel Xeon).", "r²SCAN relaxation, 126 runs (163 atoms): 130 to 1,142 s each on 16 vCPUs (AMD EPYC, Intel Xeon).", "HSE06 single point, 4 runs (163 atoms): 418 to 1,018 s each on 16 vCPUs (AMD EPYC, Intel Xeon)."]}